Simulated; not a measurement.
{"material": "amorphous Al₆₁Zr₃₀Si₉ oxide", "family": "amorphous high-κ oxides", "design": {"base": "Al", "second": "Si", "second_percent": 9, "third": "Zr", "third_percent": 30, "fourth": null, "fourth_percent": 0, "nitrogen": 0}, "nominal_atomic_percent": {"Al": 22.63, "O": 62.89, "Si": 3.34, "Zr": 11.13}, "method": "One cell of this glass, which learned potentials quenched from the melt and DFT then relaxed. One cell's values scatter about the glass's. Springs kept the hot anions from pairing. So fast a quench leaves more disorder than a real glass has, and the composition may really crystallise or unmix. VASP then calculated the cells in r²SCAN+rVV10 at one k-point, without spin. A cell counts as relaxed if no force is over 0.15 eV/Å. A learned potential proposes how the ions follow a strain or a field, and directions in which it slides are pinned. That can leave one cell's modulus a fifth too high. The moduli are Voigt's averages, an upper bound. Neighbours are counted within 1.32 times the cation's usual distance to its three nearest anions, and their means are over the cations. The mean bond length averages each kind of bond's median. The formation energy is from the elements' crystals and molecules, whose runs had their own cutoff and k-meshes, with no correction. The electrons' responses are plain r²SCAN's. The spectrum is of independent electrons on a finer mesh, with the empty bands raised by HSE06's shift. Tauc's line is fitted where α is 30,000 to 200,000 per cm, and no gap is given where it ends well below the cells' lowest transitions. The index is at 633 nm, from ε∞ in a finite field, with that spectrum's dispersion.", "check_against_measurements": {"summary": "Against measurements on dense films and bulk glasses of oxides and oxynitrides, this method's mean error, and its root-mean-square error in a change, were: density 1% low and 5% (45 cases); Young's modulus 18% low and 21% (29 cases); index 1% high and 3% (34 cases); dielectric constant κ 3% low and 37% (76 cases); Tauc gap 13% low and 23% (31 cases, and 1 with no value). Over amorphous materials of all sorts, they were 1% high and 2% for 50 bond lengths, and 1% high and 13% for 53 coordination numbers. No formation energy or thermal conductivity was compared.", "properties": {"density": {"bar": "met", "least_change_taken_as_resolved": "12%"}, "Young's modulus": {"bar": "missed, with an error in a change of 21% (23% among films), against a bar of 11% and 64% for predicting no change", "least_change_taken_as_resolved": "26%"}, "refractive index": {"bar": "missed, with an error in a change of 4.1% among films, against a bar of 3.5% and 19% for predicting no change", "least_change_taken_as_resolved": "7%"}, "dielectric constant κ": {"bar": "missed, with an error in a change of 37% (45% among films), against a bar of 15% and 90% for predicting no change", "least_change_taken_as_resolved": "57%"}, "Tauc gap": {"bar": "missed, with an error in a change of 23%, against a bar of 9% and 39% for predicting no change", "least_change_taken_as_resolved": "26%"}, "mean bond length": {"bar": "missed, with an error in a change of 2.7% among films, against a bar of 2% and 22% for predicting no change", "least_change_taken_as_resolved": "4%"}, "mean coordination number": {"bar": "missed, with an error in a change of 13% (15% among films), against a bar of 10% and 69% for predicting no change", "least_change_taken_as_resolved": "17%"}}}, "known_limit": "In the comparison with measurements, five of nine films with much La or Zr had a calculated κ of 1.6 to 1.8 times the measured one, though two of LaLuO₃ had a third too little. So a rise in κ that comes from adding either may not be real.", "atoms_in_the_cell": {"Al": 24, "O": 64, "Si": 3, "Zr": 11}, "density_g_per_cm3": 3.832, "youngs_modulus_gpa": 146.003, "mean_coordination": 5.053, "mean_bond_length_angstrom": 1.906, "formation_energy_ev_per_atom": -3.324, "static_dielectric_constant": 12.132, "refractive_index": 1.828, "tauc_gap_ev": 5.494, "bulk_modulus_gpa": 112.987, "shear_modulus_gpa": 56.827, "electronic_dielectric_constant": 3.265, "hse06_gap_between_levels_at_gamma_ev": 5.258, "failures": [], "structure_from_the_learned_potential": {"cubic_cell_side_angstrom": 10.624, "positions_angstrom": {"Al": [[9.43, 10.355, 8.03], [8.612, 7.699, 7.247], [9.557, 2.147, 5.506], [1.874, 10.146, 7.348], [8.387, 0.546, 3.033], [2.273, 6.537, 3.205], [4.274, 9.88, 6.097], [0.85, 3.912, 0.364], [0.886, 7.771, 8.158], [6.797, 9.258, 9.474], [0.48, 1.419, 2.775], [4.148, 5.135, 0.88], [7.453, 6.168, 2.726], [9.404, 8.189, 4.033], [8.379, 3.797, 8.757], [3.501, 6.562, 6.448], [7.165, 0.733, 5.987], [5.468, 0.005, 3.626], [4.378, 8.115, 2.541], [10.063, 5.894, 9.585], [3.241, 1.458, 3.61], [9.444, 1.711, 0.384], [6.566, 3.224, 6.488], [4.669, 0.378, 0.645]], "O": [[5.651, 4.806, 10.474], [5.819, 7.787, 9.382], [4.448, 8.026, 6.172], [6.134, 9.832, 6.121], [7.054, 6.847, 7.067], [1.237, 0.852, 8.248], [5.041, 3.985, 2.101], [3.286, 3.061, 8.647], [4.464, 5.648, 7.672], [2.309, 8.97, 8.639], [1.711, 9.124, 0.503], [8.468, 8.252, 5.52], [0.727, 7.161, 9.872], [1.933, 4.212, 6.851], [1.85, 0.105, 3.405], [0.576, 2.369, 10.137], [5.573, 8.884, 3.558], [2.129, 6.704, 7.503], [4.416, 9.148, 1.115], [9.056, 6.581, 3.397], [3.634, 6.531, 10.176], [4.196, 0.397, 4.744], [10.413, 2.969, 1.76], [9.628, 0.435, 9.618], [8.133, 9.099, 8.299], [0.164, 9.294, 7.496], [2.591, 4.39, 0.376], [3.919, 6.359, 2.28], [0.719, 2.087, 5.96], [2.878, 8.266, 3.55], [5.833, 4.375, 5.496], [8.333, 5.497, 9.323], [9.53, 3.168, 7.625], [1.831, 2.447, 3.153], [0.734, 4.648, 9.14], [3.211, 5.87, 4.827], [3.618, 0.191, 7.432], [10.266, 5.216, 0.685], [10.072, 3.688, 4.529], [7.795, 2.464, 5.553], [5.511, 1.864, 10.586], [7.285, 7.341, 1.478], [2.339, 9.528, 5.751], [5.932, 1.657, 7.105], [7.489, 9.654, 0.393], [6.801, 3.964, 8.034], [9.972, 6.834, 7.896], [1.19, 7.054, 1.942], [9.768, 1.109, 3.93], [1.219, 5.152, 3.487], [3.637, 3.047, 4.527], [10.599, 0.546, 1.319], [4.59, 0.909, 2.367], [6.202, 6.409, 3.929], [7.02, 0.556, 4.115], [7.801, 4.51, 2.277], [3.166, 0.674, 10.354], [0.415, 8.579, 4.251], [8.856, 0.555, 6.594], [9.731, 8.25, 0.788], [8.304, 2.932, 10.26], [8.575, 9.331, 2.82], [7.994, 1.545, 1.647], [5.292, 10.22, 9.536]], "Si": [[1.807, 9.34, 4.218], [0.695, 7.891, 0.721], [8.252, 8.616, 1.322]], "Zr": [[9.929, 4.693, 2.772], [1.616, 3.699, 4.92], [3.834, 8.495, 9.889], [6.21, 5.849, 8.781], [1.172, 0.306, 10.253], [6.705, 3.16, 0.994], [4.532, 1.528, 8.655], [0.838, 2.82, 7.931], [2.768, 5.053, 8.827], [6.37, 7.865, 5.394], [4.742, 4.678, 4.0]]}}, "structure_relaxed_by_dft": {"cubic_cell_side_angstrom": 10.614, "positions_angstrom": {"Al": [[9.428, 10.352, 8.019], [8.606, 7.693, 7.237], [9.543, 2.153, 5.518], [1.875, 10.133, 7.342], [8.394, 0.536, 3.032], [2.269, 6.534, 3.204], [4.274, 9.872, 6.099], [0.839, 3.906, 0.37], [0.89, 7.76, 8.154], [6.79, 9.262, 9.449], [0.486, 1.424, 2.779], [4.146, 5.129, 0.879], [7.434, 6.162, 2.716], [9.395, 8.185, 4.028], [8.37, 3.78, 8.738], [3.494, 6.547, 6.446], [7.159, 0.733, 5.977], [5.475, 0.002, 3.617], [4.385, 8.098, 2.537], [10.048, 5.89, 9.578], [3.253, 1.463, 3.612], [9.429, 1.705, 0.384], [6.548, 3.231, 6.471], [4.662, 0.38, 0.643]], "O": [[5.649, 4.791, 10.471], [5.821, 7.786, 9.356], [4.442, 8.013, 6.169], [6.13, 9.817, 6.126], [7.053, 6.832, 7.066], [1.221, 0.842, 8.24], [5.031, 3.971, 2.1], [3.243, 3.049, 8.649], [4.449, 5.638, 7.673], [2.323, 8.94, 8.612], [1.711, 9.119, 0.492], [8.459, 8.244, 5.513], [0.754, 7.135, 9.865], [1.934, 4.21, 6.845], [1.856, 0.112, 3.4], [0.571, 2.371, 10.125], [5.58, 8.872, 3.55], [2.112, 6.681, 7.488], [4.408, 9.143, 1.116], [9.036, 6.583, 3.387], [3.654, 6.519, 10.171], [4.204, 0.391, 4.736], [10.406, 2.967, 1.764], [9.614, 0.436, 9.613], [8.129, 9.095, 8.284], [0.165, 9.282, 7.493], [2.58, 4.392, 0.381], [3.911, 6.349, 2.275], [0.727, 2.077, 5.951], [2.886, 8.259, 3.544], [5.812, 4.415, 5.519], [8.324, 5.48, 9.313], [9.516, 3.154, 7.595], [1.839, 2.456, 3.151], [0.717, 4.638, 9.132], [3.207, 5.868, 4.821], [3.615, 0.191, 7.434], [10.249, 5.216, 0.69], [10.062, 3.689, 4.536], [7.773, 2.471, 5.531], [5.502, 1.865, 10.564], [7.277, 7.327, 1.457], [2.341, 9.524, 5.746], [5.92, 1.655, 7.081], [7.468, 9.656, 0.389], [6.783, 3.942, 8.032], [9.959, 6.834, 7.906], [1.169, 7.064, 1.961], [9.765, 1.113, 3.932], [1.219, 5.147, 3.487], [3.648, 3.034, 4.537], [10.591, 0.543, 1.327], [4.602, 0.92, 2.361], [6.179, 6.405, 3.908], [7.028, 0.539, 4.114], [7.788, 4.502, 2.28], [3.156, 0.678, 10.349], [0.415, 8.575, 4.253], [8.85, 0.564, 6.586], [9.715, 8.237, 0.744], [8.295, 2.926, 10.248], [8.584, 9.316, 2.804], [7.991, 1.535, 1.65], [5.278, 10.213, 9.521]], "Si": [[1.813, 9.332, 4.212], [0.696, 7.882, 0.716], [8.243, 8.609, 1.305]], "Zr": [[9.915, 4.696, 2.773], [1.614, 3.694, 4.917], [3.843, 8.487, 9.873], [6.205, 5.841, 8.775], [1.167, 0.313, 10.255], [6.697, 3.149, 1.006], [4.53, 1.54, 8.644], [0.848, 2.815, 7.919], [2.755, 5.05, 8.829], [6.363, 7.85, 5.396], [4.732, 4.677, 4.0]]}}, "run_times": ["melt and quench on the learned potential PET-MAD-S 1.6 (with VASP's single points, to correct its pressure), 6 runs (97 to 102 atoms): 6,786 to 7,169 s each on 4 vCPUs (AMD EPYC).", "r²SCAN+rVV10 relaxation in VASP, 6 runs (97 to 102 atoms): 327 to 1,532 s each on 16 vCPUs (AMD EPYC, Intel Xeon).", "r²SCAN response to a field in VASP, 4 runs (97 to 102 atoms): 1,428 to 1,851 s each on 16 vCPUs (AMD EPYC).", "r²SCAN+rVV10 force constants in VASP, 4 runs (97 to 102 atoms): 467 to 565 s each on 16 vCPUs (AMD EPYC).", "r²SCAN+rVV10 elastic constants in VASP, 6 runs (97 to 102 atoms): 623 to 1,014 s each on 16 vCPUs (AMD EPYC).", "HSE06 levels in VASP, 4 runs (97 to 102 atoms): 145 to 217 s each on 16 vCPUs (AMD EPYC, Intel Xeon).", "r²SCAN optical spectrum in VASP, 4 runs (97 to 102 atoms): 397 to 754 s each on 16 vCPUs (AMD EPYC, Intel Xeon)."]}